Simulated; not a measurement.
{"step": "(CH3)2NNH2* → N(CH3)2* + NH2*", "covered_by": "acac*, 4 in the cell, or 2.5 a nm²", "abbreviations": {"acac": "acetylacetonate, C5H7O2"}, "face": "Ru(0001)", "about": "Part of a network of reactions for the thermal atomic layer deposition of Ru on itself. The slab was cut from the crystal at rev-vdW-DF2's lattice (a = 2.711, c = 4.276 Å), and is 6.4 Å thick, with its lowest 50% of atoms held. In rev-vdW-DF2's tests of this slab with Cl, CO and an adatom, a finer k-mesh than the energies' moved an energy of adsorption by up to 0.01 eV (0.5%), a wider cell (where the site was the same) by 0.01 eV (0.6%), and more held layers by 0.07 eV (3.3%), where the percentages are of those energies' mean size.", "method": "Plane-wave PAW DFT in our DFT code. rev-vdW-DF2 made the structures and vibrations, from starts that learned potentials proposed, and r²SCAN+rVV10, optB88-vdW and RPBE are single points on those structures. optB88-vdW is close kin to rev-vdW-DF2, so their agreement shows little. RPBE has no dispersion, so it binds large fragments too weakly, to the slab and to each other. A star marks what is adsorbed. Energies are electronic, with no zero-point energy unless they say so. PET-MAD ran with D3 dispersion. The slab is Ru100, with its lowest 50 atoms held, in a cell of 1.59 nm² by 25 Å, with a dipole correction. Its k-mesh is 2×2 shifted for structures and 3×3 shifted for energies, which are extrapolated from a Gaussian smearing of 0.2 eV. Each energy had a search for lower electronic states. rev-vdW-DF2's also tested for a magnet, and the other methods have spin only where it found one. In a bond or a structure the slab's atoms are marked (s) and the layer's (l), and z is from the slab's highest atom under the layer alone. Atoms count as bonded within 1.22 times the sum of their covalent radii plus 0.1 Å, and hollows of different stacking aren't told apart. Wavenumbers are with the slab held still, so by the reduced mass the stretch of a bond to one of its atoms is too low, by up to about half where that atom is much the lighter. The layer is held still too, so the stretch of a heavy atom's bond to one of its light atoms can be several times too low. The layer's copies are spectators, and whatever the equation names is added to them. Every structure has that same count, which stay whole on the slab but are arranged anew, and its energy is taken against the layer alone, as its own search arranged it, which needn't be the lowest way. What is added can squeeze the spectators into the rest of a small cell, which can cost more than on a wide face at this coverage. Only a metal atom that is added, bare or in a complex, may bond to spectators, and not if one of its ligands is their like. Any other bond to one counts as another species, and so as another step. Whether such a layer would form, or last at a process's temperature, isn't tested here. Each reactant and product is at its lowest found, in a cell of its own with the whole layer.", "the_layer_alone_in_rev-vdW-DF2": {"copies_by_their_bonds": {"C to 1 Ru (×2); O to 1 Ru (×2)": 2, "C to 1 Ru (×3); O to 1 Ru; O to 2 Ru": 1, "C to 1 Ru; H to 1 Ru (×2); O to 1 Ru (×2)": 1}}, "search": "The learned potential PET-MAD began 18 scans and 40 guesses with the bonds half made, tried tops in 64 further arrangements of the spectators, and refined the lowest. DFT tried 3 of its lowest paths, and a lower one may exist. Moves between sites, of the spectators too, are taken to be faster than the step.", "known_errors": ["Against 15 barriers of small molecules on Ru, Rh, Ir and NiAl, derived from measurements (three are those of functionals that match molecular beams, one of them RPBE), the mean absolute error was 0.41 eV (46% of the mean size) in rev-vdW-DF2, 0.50 (55%) in r²SCAN+rVV10, 0.35 (39%) in optB88-vdW and 0.16 (18%) in RPBE. On average rev-vdW-DF2 put the 7 from the gas 0.56 eV (77%) too low, the 5 splittings on the surface 0.29 eV (31%) too low and the 3 recombinations 0.28 eV (22%) too high. In rev-vdW-DF2, 29 differences between them of over 0.2 eV (0.87 on average) were 58% off, and 86% had the right sign. So rev-vdW-DF2 missed our pass mark (0.2 eV and 25%, with differences under 50% off and 85% right in sign). RPBE met it. Trends between faces are barely tested. No measured case had a halogen, a precursor or a large ligand, or was on Mo or a silicide.", "That check is of clean faces. Among spectators only two values were checked, water's binding among O on Ru and CO's barrier to burning among O on Rh (with 0.44 of a layer, against the measured 0.5), and the mean absolute error was 0.18 eV (20% of the mean size) in rev-vdW-DF2, 0.33 (37%) in r²SCAN+rVV10, 0.18 (21%) in optB88-vdW and 0.27 (30%) in RPBE. These are too few for a pass.", "A lower arrangement may exist. A fragment that is no step's reactant has seldom had such a start.", "Of 161 random states and tops on covered faces, a search twice as long from another seed found one lower by over 0.1 eV for 29 (18%), by 1.12 eV at most, and only a higher one for 25. It found one for 1 of the 2 that had none.", "In 14 random cases with no spin in the narrower cells, VASP's r²SCAN+rVV10 gave the saddles' heights over their two ends within 0.008 eV of this program's on average (1.0% of their mean size), and 0.04 eV at worst."], "outcome": "The top is a saddle that was converged on DFT's forces, with a negative curvature along its mode. DFT relaxations from its two sides gave the structures before and after it. Those could stop at 0.05 eV/Å, so either may be a shelf and no true minimum.", "top_above_the_reactants_eV": {"covered": {"rev-vdW-DF2": 0.42, "r²SCAN+rVV10": 0.52, "optB88-vdW": 0.38, "RPBE": 0.45, "range": "0.14 eV, 32% of their mean size (0.14 eV without RPBE)"}, "clean": {"rev-vdW-DF2": 0.34, "r²SCAN+rVV10": 0.44, "optB88-vdW": 0.3, "RPBE": 0.34}}, "top_above_the_free_molecule_eV": {"covered": {"rev-vdW-DF2": -0.61, "r²SCAN+rVV10": -0.69, "optB88-vdW": -0.94, "RPBE": 0.51, "range": "1.45 eV, 211% of their mean size (0.33 eV without RPBE)", "signs": "differ, but only by RPBE's"}, "clean": {"rev-vdW-DF2": -1.47, "r²SCAN+rVV10": -1.63, "optB88-vdW": -1.51, "RPBE": -0.15}}, "rise_of_the_top_from_the_clean_face_eV": {"rev-vdW-DF2": 0.86, "r²SCAN+rVV10": 0.94, "optB88-vdW": 0.57, "RPBE": 0.66, "range": "0.37 eV, 49% of their mean size (0.37 eV without RPBE)", "signs": "agree"}, "rates": {"about": "By transition-state theory, at kT/h over the highest in free energy of the top and the two sides, with no tunnelling, diffusion or count of equivalent paths. Where two fragments meet, a constant is per site, and is to be multiplied by both coverages. The adsorbate's atoms vibrate harmonically on a rigid slab, with imaginary modes and those under 50 cm⁻¹ raised to that, which understates the entropy of what is loosely bound. They leave out the layer's own vibrations and the entropy of its arrangements. The products apart have no energy here, so no rise to them is counted.", "°C": [200, 300, 400], "forward": {"rev-vdW-DF2_zero_point_change_to_the_top_eV": -0.1, "rev-vdW-DF2_prefactor_over_the_top_at_300_°C_per_s": "1.1e+13", "log10_rate_constant_per_s": {"rev-vdW-DF2": [9.6, 10.2, 10.7], "r²SCAN+rVV10": [8.5, 9.4, 10.0], "optB88-vdW": [10.0, 10.6, 11.0], "RPBE": [9.3, 10.0, 10.5], "range": [1.5, 1.2, 1.0], "range_without_RPBE": [1.5, 1.2, 1.0]}}, "from_the_gas": {"about": "Of an ideal gas that is trapped at every collision, and then either leaves or takes this step, on 15 sites a nm². It assumes a free way to where the path begins, which may be a ready hole in the layer, so the real chance may be orders of magnitude lower.", "collisions_per_site_and_s_at_10_Pa": [10000.0, 9500.0, 8700.0], "log10_chance_per_collision_if_the_way_in_is_free": {"rev-vdW-DF2": [-0.1, -0.5, -1.0], "r²SCAN+rVV10": [0.0, -0.1, -0.5], "optB88-vdW": [0.0, 0.0, 0.0], "RPBE": [-11.2, -10.1, -9.3], "range": [11.2, 10.1, 9.3], "range_without_RPBE": [0.1, 0.5, 1.0]}}}, "in_rev-vdW-DF2": {"apart": {"(CH3)2NNH2*": "N to 1 Ru (×2)", "NH2*": "N to 2 Ru"}, "along_the_path": {"before": {"eV_against_the_top_on_the_structures_mesh": -0.42, "parting_N5–N10_Å": 1.48, "bonded": "N to 1 Ru (×2)"}, "top": {"eV_against_the_top_on_the_structures_mesh": 0.0, "parting_N5–N10_Å": 1.92, "bonded": "N to 1 Ru (×2)"}, "after": {"eV_against_the_top_on_the_structures_mesh": -0.55, "parting_N5–N10_Å": 3.07, "bonded": "N to 1 Ru (×2)"}}, "at_the_top": {"bonds_to_the_slab_Å": {"N5–Ru(s)": [2.13], "N10–Ru(s)": [2.01]}, "own_bonds_Å": {"C1–N5": 1.46, "N5–C6": 1.47}, "bader_charge_e": -0.06, "bader_charges_e": {"C1": 0.31, "N5": -0.75, "C6": 0.29, "N10": -0.82}, "work_function_eV": {"the_layer_alone": 3.63, "with_it": 3.03}, "wavenumbers_cm-1": "368i 109 156 199 216 239 252 323 358 400 486 506 680 836 884 941 991 1056 1092 1129 1178 1356 1371 1387 1402 1414 1423 1434 2784 2867 2878 2969 2978 3061 3204 3379", "to_the_nearest_spectators_Å": ["H12–O(l) 1.86", "H9–O(l) 2.24", "H3–O(l) 2.60"], "structure_Å": "C1 0.00 0.00 2.65; H2 -0.91 0.62 2.66; H3 -0.23 -0.92 2.07; H4 0.25 -0.30 3.68; N5 1.10 0.74 2.05; C6 1.58 1.73 3.02; H7 2.39 2.33 2.59; H8 1.94 1.23 3.94; H9 0.73 2.39 3.27; N10 2.36 -0.70 1.91; H11 1.95 -1.38 2.56; H12 3.19 -0.22 2.29; Ru(s) 1.06 1.21 -0.03; Ru(s) 2.43 -1.07 -0.07; O(l) 4.14 1.31 1.87; O(l) -0.60 3.75 2.09; O(l) -1.60 -3.13 2.02"}}, "notes": ["Some of the clean face's values are from a cell of another width."], "doubts": ["The barrier to getting through the layer from the gas has no estimate here, and may be what limits this step."], "run_times": ["a search for a fragment's layers with the learned potential PET-MAD (226 atoms): 8,138 s on 16 vCPUs (AMD EPYC).", "anneals by molecular dynamics, and relaxations with a learned potential, and not DFT (156 atoms): 108 s on one shared H100.", "relaxations with a learned potential, and not DFT (156 atoms): 3 s on one shared H100.", "rev-vdW-DF2 relaxation of a slab in our DFT code, 4 runs (156 atoms): 301 to 1,219 s each on 16 vCPUs (AMD EPYC).", "a run of our DFT code that needed more memory (156 atoms): 382 s on 16 vCPUs (AMD EPYC).", "rev-vdW-DF2 single point on a slab in our DFT code, with a search for lower electronic states (156 atoms): 546 s on 32 vCPUs (AMD EPYC).", "a search for a fragment's poses with the learned potential PET-MAD (112 atoms): 613 s on 16 vCPUs (AMD EPYC).", "a search for a step's saddles with the learned potential PET-MAD, 2 runs (112 to 168 atoms): 1,405 to 1,815 s each on 16 vCPUs (AMD EPYC).", "a search for a fragment's poses among spectators with the learned potential PET-MAD (168 atoms): 944 s on 16 vCPUs (AMD EPYC).", "rev-vdW-DF2 search for a saddle and its ends in our DFT code, with the learned potential PET-MAD choosing the steps (168 atoms): 2,431 s on 16 vCPUs (Intel Xeon).", "rev-vdW-DF2 single point on a slab in our DFT code, with a search for lower electronic states, 3 runs (156 to 168 atoms): 96 to 1,074 s each on 16 vCPUs (AMD EPYC).", "r²SCAN+rVV10 single point on a slab in our DFT code, with a search for lower electronic states, 2 runs (156 to 168 atoms): 575 to 1,102 s each on 16 vCPUs (AMD EPYC, Intel Xeon).", "optB88-vdW single point on a slab in our DFT code, with a search for lower electronic states, 2 runs (156 to 168 atoms): 172 to 174 s each on 16 vCPUs (AMD EPYC).", "RPBE single point on a slab in our DFT code, with a search for lower electronic states, 2 runs (156 to 168 atoms): 143 to 209 s each on 16 vCPUs (AMD EPYC, Intel Xeon).", "rev-vdW-DF2 force constants of an adsorbate by finite differences in our DFT code, 2 runs (168 atoms): 1,568 to 1,924 s each on 16 vCPUs (AMD EPYC, Intel Xeon)."]}